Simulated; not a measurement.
{"formula": "Rb2TeF6", "space_group": "I4/m", "property": "band gap", "method": {"name": "HSE06, without phonons or spin–orbit coupling, but for the values that name the coupling", "program": "dft"}, "notes": ["The change that spin–orbit coupling makes to the gap is from HSE06 made self-consistent with it.", "Coordinates of k are in the reciprocal axes of the conventional cell."], "caution": "The crystal's structure or ground state is in some doubt; see the notes after the results.", "values": {"band_gap_eV": 5.45, "gap_type": "indirect", "valence_top_at": "zone-boundary point k = (0, 0, 1)", "conduction_bottom_at": "zone-boundary point k = (0.5, 0, 0.5)", "least_direct_gap_eV": 5.53, "least_direct_gap_at": "zone-boundary point k = (0.5, 0, 0.5)", "band_gap_with_spin_orbit_eV": 5.2, "least_direct_gap_with_spin_orbit_eV": 5.28}, "structure": {"cell": {"a": 6.318, "c": 9.347}, "sites": [["Rb", "4d", 0, 0.5, 0.25], ["Te", "2a", 0, 0, 0], ["F", "4e", 0, 0, 0.2231], ["F", "8h", 0.1613, 0.286, 0]], "relaxed_in": "r²SCAN", "starting_structure": "a calculated one from the Open Quantum Materials Database"}, "ground_state": {"method": "r²SCAN", "program": "dft", "energy_above_hull_meV_per_atom": 82, "band_gap_eV": 4.59, "band_gap_with_spin_orbit_eV": 4.32, "magnetic_order": "none"}, "notes_on_the_results": {"notes": ["The remaining notes are on the crystal's structure and ground state.", "The crystal's relaxation moved far from the starting structure."], "on_the_method": {"known_error": "In our tests on ten ionic halides to which it gave 4 to 6 eV, HSE06 was 1.1 to 2.6 eV narrower than the measured band gap."}}, "run_times": {"this_property": ["HSE06 single point with band energies, 2 runs (9 atoms, 3×3×3 k-mesh): 9 s (bands at 3 k-points) and 13 s (bands at 5 k-points) on 16 vCPUs (Intel Xeon).", "HSE06+SOC single point with band energies (9 atoms, 3×3×3 k-mesh, bands at 3 k-points): 49 s on 16 vCPUs (Intel Xeon).", "Together these used 19 vCPU-minutes."]}}